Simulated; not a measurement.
{"material": "amorphous BeZrO₃ on GaN", "family": "amorphous insulators on GaN and silicon carbide", "design": {"channel": "GaN", "host": "Zr", "guest": "Be", "share": 0.5, "nitrogen": 0}, "what": "one periodic stack of amorphous BeZrO₃ and GaN(0001), with two interfaces", "formula": "Be24Ga120Zr24H18N120O81", "method": "Quenched from the melt with the learned potential PET-MAD, and partly relaxed in r²SCAN with the channel's inner planes held. The barriers use this stack's line-up, HSE06 edges for the channel, and dielectric-dependent PBE0 edges for the vibrating glass. The channel is two mirrored halves, whose backs are capped with hydrogen and face each other across a gap.", "check_against_measurements": {"summary": "Barriers for holes were compared with 18 photoemission values from three groups, mostly of simple oxides on GaN. A change of insulator within one group's values was 0.63 eV off, against 1.03 eV for predicting no change, but among the metal oxides alone it was hardly better than predicting no change. Barriers for electrons failed the same check (1.6 eV off, no better than no change), and oxynitrides, the interface's own dipole and the other properties are unchecked.", "properties": {"barrier for holes": {"bar": "missed, with an error in a change of 0.63 eV, where 0.5 was allowed and predicting no change gives 1.03", "least_change_taken_as_resolved": "0.65 eV"}}, "failed": {"barrier for electrons": "an error in a change of 1.63 eV, against a bar of 0.50 and 1.60 for predicting no change"}}, "known_limit": "Against 12 measured cases on GaN and SiC, ten of this method's conduction edges were within about 0.8 eV, as often high as low. MgO's was about 3 eV too low, and that of an oxide of Al and Ti 1.5 eV too high. So a change in the barrier for electrons between insulators was no better than predicting none.", "caveats": ["By our own rule, a cell is partly crystallised if its cations' strongest Bragg peak is over half a perfect crystal's. Glassy ones have 0.15 to 0.4 of it, and some lie between.", "The hybrid's gaps of these glasses can miss those of real films by about 2 eV either way. Silica's is 9.9 eV against a measured 8.9 (Afanas'ev and Stesmans, 2000), and MgO's barriers on GaN are 2.3 eV for holes and 0.1 for electrons, against a measured 1.2 and 2.8 (Supardan and colleagues, 2019)."], "against_photoemission": "This very pair wasn't compared. In the check's ZrO₂ on GaN, the insulator's conduction edge over the channel's valence edge is 0.32 eV below one group's measured value, and the barrier for holes is 0.75 eV above one group's measured value. This design may miss by another amount.", "quench_ps": 13.8, "partly_crystallised": false, "strongest_bragg_peak_of_the_cations": 0.15, "barriers_ev": {"electrons": 1.611, "holes": 1.29}, "r2scan_gap_at_one_k_point_ev": 2.406, "largest_force_left_ev_angstrom": 0.109, "structure_from_learned_potential": {"lattice_angstrom": [[9.567, 5.524, 0.0], [-9.567, 5.524, 0.0], [0.0, 0.0, 44.787]], "sites_fractional": [["Ga", 0.9939, 0.4943, 0.6281], ["Ga", 0.1626, 0.8261, 0.6271], ["Ga", 0.9976, 0.9932, 0.6245], ["Ga", 0.1678, 0.3274, 0.6258], ["Ga", 0.3262, 0.6567, 0.6267], ["Ga", 0.3348, 0.1654, 0.6266], ["Ga", 0.4994, 0.4952, 0.6265], ["Ga", 0.6655, 0.8282, 0.6223], ["Ga", 0.5025, 0.9946, 0.6281], ["Ga", 0.6651, 0.3309, 0.6252], ["Ga", 0.8353, 0.6657, 0.6257], ["Ga", 0.8332, 0.1626, 0.6277], ["N", 0.1614, 0.66, 0.6124], ["N", 0.3333, 0.9951, 0.6144], ["N", 0.1665, 0.1616, 0.6118], ["N", 0.3332, 0.4948, 0.612], ["N", 0.4934, 0.8242, 0.6121], ["N", 0.4992, 0.3303, 0.6113], ["N", 0.6664, 0.6604, 0.611], ["N", 0.8334, 0.9991, 0.6112], ["N", 0.6673, 0.1633, 0.6125], ["N", 0.8321, 0.4976, 0.612], ["N", 0.0008, 0.8288, 0.6106], ["N", 0.0003, 0.3302, 0.6135], ["Ga", 0.1656, 0.6656, 0.5689], ["Ga", 0.3333, 0.9991, 0.5695], ["Ga", 0.1671, 0.1663, 0.5684], ["Ga", 0.3338, 0.4997, 0.5686], ["Ga", 0.4982, 0.8321, 0.5685], ["Ga", 0.5, 0.3333, 0.5682], ["Ga", 0.6667, 0.665, 0.568], ["Ga", 0.834, 0.001, 0.568], ["Ga", 0.6669, 0.1659, 0.5689], ["Ga", 0.8336, 0.5, 0.5685], ["Ga", 0.0003, 0.8324, 0.5679], ["Ga", 0.9998, 0.3332, 0.5692], ["N", 0.0, 0.5, 0.5542], ["N", 0.1667, 0.8333, 0.5542], ["N", 0.0, 0.0, 0.5542], ["N", 0.1667, 0.3333, 0.5542], ["N", 0.3333, 0.6667, 0.5542], ["N", 0.3333, 0.1667, 0.5542], ["N", 0.5, 0.5, 0.5542], ["N", 0.6667, 0.8333, 0.5542], ["N", 0.5, 0.0, 0.5542], ["N", 0.6667, 0.3333, 0.5542], ["N", 0.8333, 0.6667, 0.5542], ["N", 0.8333, 0.1667, 0.5542], ["Ga", 0.0, 0.5, 0.5105], ["Ga", 0.1667, 0.8333, 0.5105], ["Ga", 0.0, 0.0, 0.5105], ["Ga", 0.1667, 0.3333, 0.5105], ["Ga", 0.3333, 0.6667, 0.5105], ["Ga", 0.3333, 0.1667, 0.5105], ["Ga", 0.5, 0.5, 0.5105], ["Ga", 0.6667, 0.8333, 0.5105], ["Ga", 0.5, 0.0, 0.5105], ["Ga", 0.6667, 0.3333, 0.5105], ["Ga", 0.8333, 0.6667, 0.5105], ["Ga", 0.8333, 0.1667, 0.5105], ["N", 0.1667, 0.6667, 0.4962], ["N", 0.3333, 1.0, 0.4962], ["N", 0.1667, 0.1667, 0.4962], ["N", 0.3333, 0.5, 0.4962], ["N", 0.5, 0.8333, 0.4962], ["N", 0.5, 0.3333, 0.4962], ["N", 0.6667, 0.6667, 0.4962], ["N", 0.8333, 1.0, 0.4962], ["N", 0.6667, 0.1667, 0.4962], ["N", 0.8333, 0.5, 0.4962], ["N", 0.0, 0.8333, 0.4962], ["N", 1.0, 0.3333, 0.4962], ["Ga", 0.1667, 0.6667, 0.4525], ["Ga", 0.3333, 1.0, 0.4525], ["Ga", 0.1667, 0.1667, 0.4525], ["Ga", 0.3333, 0.5, 0.4525], ["Ga", 0.5, 0.8333, 0.4525], ["Ga", 0.5, 0.3333, 0.4525], ["Ga", 0.6667, 0.6667, 0.4525], ["Ga", 0.8333, 1.0, 0.4525], ["Ga", 0.6667, 0.1667, 0.4525], ["Ga", 0.8333, 0.5, 0.4525], ["Ga", 0.0, 0.8333, 0.4525], ["Ga", 1.0, 0.3333, 0.4525], ["N", 0.0, 0.5, 0.4382], ["N", 0.1667, 0.8333, 0.4382], ["N", 0.0, 0.0, 0.4382], ["N", 0.1667, 0.3333, 0.4382], ["N", 0.3333, 0.6667, 0.4382], ["N", 0.3333, 0.1667, 0.4382], ["N", 0.5, 0.5, 0.4382], ["N", 0.6667, 0.8333, 0.4382], ["N", 0.5, 0.0, 0.4382], ["N", 0.6667, 0.3333, 0.4382], ["N", 0.8333, 0.6667, 0.4382], ["N", 0.8333, 0.1667, 0.4382], ["Ga", 0.0, 0.5, 0.3945], ["Ga", 0.1667, 0.8333, 0.3945], ["Ga", 0.0, 0.0, 0.3945], ["Ga", 0.1667, 0.3333, 0.3945], ["Ga", 0.3333, 0.6667, 0.3945], ["Ga", 0.3333, 0.1667, 0.3945], ["Ga", 0.5, 0.5, 0.3945], ["Ga", 0.6667, 0.8333, 0.3945], ["Ga", 0.5, 0.0, 0.3945], ["Ga", 0.6667, 0.3333, 0.3945], ["Ga", 0.8333, 0.6667, 0.3945], ["Ga", 0.8333, 0.1667, 0.3945], ["N", 0.1667, 0.6667, 0.3802], ["N", 0.3333, 1.0, 0.3802], ["N", 0.1667, 0.1667, 0.3802], ["N", 0.3333, 0.5, 0.3802], ["N", 0.5, 0.8333, 0.3802], ["N", 0.5, 0.3333, 0.3802], ["N", 0.6667, 0.6667, 0.3802], ["N", 0.8333, 1.0, 0.3802], ["N", 0.6667, 0.1667, 0.3802], ["N", 0.8333, 0.5, 0.3802], ["N", 0.0, 0.8333, 0.3802], ["N", 1.0, 0.3333, 0.3802], ["H", 0.3333, 1.0, 0.3574], ["H", 0.1667, 0.1667, 0.3574], ["H", 0.3333, 0.5, 0.3574], ["H", 0.5, 0.8333, 0.3574], ["H", 0.6667, 0.6667, 0.3574], ["H", 0.6667, 0.1667, 0.3574], ["H", 0.8333, 0.5, 0.3574], ["H", 0.0, 0.8333, 0.3574], ["H", 1.0, 0.3333, 0.3574], ["Ga", 0.9973, 0.4965, 0.9989], ["Ga", 0.1646, 0.8331, 0.0], ["Ga", 0.9958, 0.0014, 0.9995], ["Ga", 0.1639, 0.3364, 0.0031], ["Ga", 0.3315, 0.6649, 0.0009], ["Ga", 0.3208, 0.1671, 0.9967], ["Ga", 0.4893, 0.4977, 0.9996], ["Ga", 0.6652, 0.8349, 0.0026], ["Ga", 0.4985, 0.0011, 0.0023], ["Ga", 0.658, 0.3294, 0.0], ["Ga", 0.8326, 0.665, 0.997], ["Ga", 0.8314, 0.1666, 0.0004], ["N", 0.1636, 0.6644, 0.0139], ["N", 0.3298, 0.0039, 0.013], ["N", 0.1603, 0.1661, 0.0146], ["N", 0.3316, 0.5021, 0.0166], ["N", 0.4965, 0.8332, 0.0153], ["N", 0.491, 0.331, 0.0135], ["N", 0.664, 0.663, 0.0123], ["N", 0.8316, 0.0013, 0.0154], ["N", 0.6653, 0.1677, 0.0148], ["N", 0.8288, 0.4975, 0.0125], ["N", 0.9956, 0.8324, 0.0134], ["N", 0.9947, 0.3337, 0.0157], ["Ga", 0.1661, 0.6658, 0.0576], ["Ga", 0.3325, 0.0012, 0.0573], ["Ga", 0.1663, 0.1662, 0.0579], ["Ga", 0.3338, 0.5006, 0.059], ["Ga", 0.4993, 0.833, 0.0586], ["Ga", 0.4981, 0.3326, 0.0572], ["Ga", 0.6666, 0.6652, 0.0572], ["Ga", 0.8342, 0.001, 0.0584], ["Ga", 0.6674, 0.1674, 0.0582], ["Ga", 0.833, 0.4998, 0.057], ["Ga", 0.9989, 0.833, 0.0573], ["Ga", 0.9991, 0.3338, 0.0584], ["N", 0.0, 0.5, 0.0723], ["N", 0.1667, 0.8333, 0.0723], ["N", 0.0, 0.0, 0.0723], ["N", 0.1667, 0.3333, 0.0723], ["N", 0.3333, 0.6667, 0.0723], ["N", 0.3333, 0.1667, 0.0723], ["N", 0.5, 0.5, 0.0723], ["N", 0.6667, 0.8333, 0.0723], ["N", 0.5, 0.0, 0.0723], ["N", 0.6667, 0.3333, 0.0723], ["N", 0.8333, 0.6667, 0.0723], ["N", 0.8333, 0.1667, 0.0723], ["Ga", 0.0, 0.5, 0.116], ["Ga", 0.1667, 0.8333, 0.116], ["Ga", 0.0, 0.0, 0.116], ["Ga", 0.1667, 0.3333, 0.116], ["Ga", 0.3333, 0.6667, 0.116], ["Ga", 0.3333, 0.1667, 0.116], ["Ga", 0.5, 0.5, 0.116], ["Ga", 0.6667, 0.8333, 0.116], ["Ga", 0.5, 0.0, 0.116], ["Ga", 0.6667, 0.3333, 0.116], ["Ga", 0.8333, 0.6667, 0.116], ["Ga", 0.8333, 0.1667, 0.116], ["N", 0.1667, 0.6667, 0.1303], ["N", 0.3333, 1.0, 0.1303], ["N", 0.1667, 0.1667, 0.1303], ["N", 0.3333, 0.5, 0.1303], ["N", 0.5, 0.8333, 0.1303], ["N", 0.5, 0.3333, 0.1303], ["N", 0.6667, 0.6667, 0.1303], ["N", 0.8333, 1.0, 0.1303], ["N", 0.6667, 0.1667, 0.1303], ["N", 0.8333, 0.5, 0.1303], ["N", 0.0, 0.8333, 0.1303], ["N", 1.0, 0.3333, 0.1303], ["Ga", 0.1667, 0.6667, 0.174], ["Ga", 0.3333, 1.0, 0.174], ["Ga", 0.1667, 0.1667, 0.174], ["Ga", 0.3333, 0.5, 0.174], ["Ga", 0.5, 0.8333, 0.174], ["Ga", 0.5, 0.3333, 0.174], ["Ga", 0.6667, 0.6667, 0.174], ["Ga", 0.8333, 1.0, 0.174], ["Ga", 0.6667, 0.1667, 0.174], ["Ga", 0.8333, 0.5, 0.174], ["Ga", 0.0, 0.8333, 0.174], ["Ga", 1.0, 0.3333, 0.174], ["N", 0.0, 0.5, 0.1883], ["N", 0.1667, 0.8333, 0.1883], ["N", 0.0, 0.0, 0.1883], ["N", 0.1667, 0.3333, 0.1883], ["N", 0.3333, 0.6667, 0.1883], ["N", 0.3333, 0.1667, 0.1883], ["N", 0.5, 0.5, 0.1883], ["N", 0.6667, 0.8333, 0.1883], ["N", 0.5, 0.0, 0.1883], ["N", 0.6667, 0.3333, 0.1883], ["N", 0.8333, 0.6667, 0.1883], ["N", 0.8333, 0.1667, 0.1883], ["Ga", 0.0, 0.5, 0.232], ["Ga", 0.1667, 0.8333, 0.232], ["Ga", 0.0, 0.0, 0.232], ["Ga", 0.1667, 0.3333, 0.232], ["Ga", 0.3333, 0.6667, 0.232], ["Ga", 0.3333, 0.1667, 0.232], ["Ga", 0.5, 0.5, 0.232], ["Ga", 0.6667, 0.8333, 0.232], ["Ga", 0.5, 0.0, 0.232], ["Ga", 0.6667, 0.3333, 0.232], ["Ga", 0.8333, 0.6667, 0.232], ["Ga", 0.8333, 0.1667, 0.232], ["N", 0.1667, 0.6667, 0.2462], ["N", 0.3333, 1.0, 0.2462], ["N", 0.1667, 0.1667, 0.2462], ["N", 0.3333, 0.5, 0.2462], ["N", 0.5, 0.8333, 0.2462], ["N", 0.5, 0.3333, 0.2462], ["N", 0.6667, 0.6667, 0.2462], ["N", 0.8333, 1.0, 0.2462], ["N", 0.6667, 0.1667, 0.2462], ["N", 0.8333, 0.5, 0.2462], ["N", 0.0, 0.8333, 0.2462], ["N", 1.0, 0.3333, 0.2462], ["H", 0.3333, 1.0, 0.269], ["H", 0.1667, 0.1667, 0.269], ["H", 0.3333, 0.5, 0.269], ["H", 0.5, 0.8333, 0.269], ["H", 0.6667, 0.6667, 0.269], ["H", 0.6667, 0.1667, 0.269], ["H", 0.8333, 0.5, 0.269], ["H", 0.0, 0.8333, 0.269], ["H", 1.0, 0.3333, 0.269], ["O", 0.4612, 0.1401, 0.919], ["O", 0.0045, 0.8717, 0.7141], ["Be", 0.8019, 0.3738, 0.6822], ["O", 0.6257, 0.783, 0.8347], ["Be", 0.7735, 0.6653, 0.9254], ["Be", 0.6704, 0.4724, 0.8613], ["O", 0.5006, 0.6865, 0.8984], ["O", 0.1778, 0.84, 0.86], ["O", 0.8479, 0.6918, 0.6673], ["O", 0.0106, 0.9666, 0.664], ["Be", 0.599, 0.6248, 0.8312], ["Zr", 0.3461, 0.5981, 0.8039], ["O", 0.9226, 0.7208, 0.8986], ["Be", 0.5441, 0.1415, 0.9461], ["Zr", 0.4364, 0.852, 0.7532], ["O", 0.5193, 0.0047, 0.9607], ["Be", 0.9066, 0.0393, 0.7501], ["Zr", 0.2846, 0.6564, 0.8866], ["O", 0.4365, 0.038, 0.7629], ["Be", 0.8275, 0.9111, 0.947], ["Zr", 0.6977, 0.8442, 0.8774], ["Zr", 0.9625, 0.2578, 0.708], ["Zr", 0.6695, 0.6618, 0.6883], ["O", 0.4783, 0.6761, 0.7679], ["O", 0.6043, 0.2903, 0.96], ["Zr", 0.0593, 0.9746, 0.8036], ["O", 0.9, 0.5837, 0.8156], ["O", 0.6833, 0.8239, 0.663], ["O", 0.9188, 0.9764, 0.8769], ["Be", 0.9597, 0.8926, 0.901], ["Be", 0.5083, 0.2673, 0.6823], ["O", 0.981, 0.0046, 0.9582], ["O", 0.6336, 0.5273, 0.9178], ["Zr", 0.0059, 0.3205, 0.9348], ["O", 0.6822, 0.8617, 0.9618], ["O", 0.1608, 0.8159, 0.9596], ["O", 0.5182, 0.2517, 0.7155], ["Be", 0.801, 0.3165, 0.8742], ["Zr", 0.3018, 0.9864, 0.8949], ["O", 0.6498, 0.1976, 0.8659], ["O", 0.2675, 0.6057, 0.6662], ["Be", 0.227, 0.345, 0.8971], ["O", 0.3679, 0.6629, 0.9602], ["Be", 0.1027, 0.017, 0.7317], ["O", 0.16, 0.8605, 0.8005], ["O", 0.6107, 0.011, 0.7313], ["O", 0.4946, 0.8791, 0.8005], ["O", 0.7463, 0.1644, 0.7962], ["O", 0.2863, 0.6692, 0.8409], ["O", 0.7992, 0.8223, 0.9184], ["O", 0.9312, 0.4316, 0.7812], ["O", 0.4329, 0.5049, 0.8278], ["O", 0.8404, 0.1493, 0.6694], ["O", 0.3578, 0.2055, 0.6673], ["Zr", 0.4708, 0.336, 0.9332], ["Zr", 0.7663, 0.3554, 0.8153], ["Be", 0.9927, 0.0077, 0.6956], ["O", 0.877, 0.027, 0.7131], ["Zr", 0.5131, 0.8427, 0.9371], ["O", 0.1224, 0.977, 0.9117], ["Zr", 0.6777, 0.7156, 0.7603], ["O", 0.3062, 0.7741, 0.7201], ["Be", 0.0017, 0.8259, 0.6778], ["O", 0.9538, 0.4704, 0.6693], ["O", 0.8566, 0.1903, 0.9599], ["O", 0.6592, 0.3322, 0.6666], ["O", 0.3636, 0.1477, 0.8671], ["O", 0.1845, 0.3201, 0.6679], ["Be", 0.2347, 0.2159, 0.6821], ["O", 0.9482, 0.0984, 0.8174], ["O", 0.8545, 0.6613, 0.9552], ["Zr", 0.6717, 0.9609, 0.6919], ["O", 0.6812, 0.6287, 0.8007], ["O", 0.329, 0.8148, 0.9146], ["O", 0.9175, 0.3198, 0.8364], ["O", 0.169, 0.3858, 0.9642], ["Be", 0.1248, 0.0934, 0.9364], ["O", 0.5375, 0.983, 0.6673], ["Zr", 0.9877, 0.2842, 0.7941], ["O", 0.6469, 0.6008, 0.8645], ["Zr", 0.0428, 0.6501, 0.7775], ["O", 0.0129, 0.6479, 0.7324], ["O", 0.0985, 0.2114, 0.915], ["O", 0.9156, 0.7494, 0.7721], ["Zr", 0.9783, 0.6791, 0.8592], ["O", 0.898, 0.2791, 0.894], ["O", 0.5689, 0.3527, 0.8402], ["Be", 0.3087, 0.5034, 0.9489], ["O", 0.2468, 0.7019, 0.7809], ["O", 0.1223, 0.7869, 0.6683], ["O", 0.1419, 0.1352, 0.7085], ["O", 0.4567, 0.0942, 0.8209], ["O", 0.5136, 0.5076, 0.6678], ["O", 0.4346, 0.4662, 0.9593], ["Zr", 0.334, 0.883, 0.8254], ["O", 0.1733, 0.307, 0.8618], ["Be", 0.8421, 0.6905, 0.8056], ["Zr", 0.7057, 0.9746, 0.8101], ["Zr", 0.03, 0.6722, 0.9339], ["O", 0.1331, 0.4531, 0.7097], ["O", 0.0797, 0.6069, 0.8928], ["O", 0.7769, 0.9207, 0.7715], ["Zr", 0.1377, 0.6477, 0.697], ["O", 0.4435, 0.938, 0.8652], ["O", 0.7358, 0.0302, 0.8543], ["O", 0.3945, 0.3854, 0.894], ["O", 0.9969, 0.4974, 0.9559], ["Be", 0.9205, 0.7288, 0.7347], ["O", 0.1887, 0.4176, 0.7939], ["O", 0.0452, 0.0307, 0.7616], ["Zr", 0.6225, 0.2037, 0.7408], ["O", 0.2258, 0.1536, 0.8155], ["O", 0.8055, 0.3028, 0.7131], ["O", 0.2815, 0.1762, 0.9557], ["Be", 0.5143, 0.1902, 0.8509], ["O", 0.6142, 0.7715, 0.7176], ["O", 0.924, 0.8077, 0.8316], ["O", 0.6138, 0.2909, 0.781], ["O", 0.75, 0.6355, 0.728], ["O", 0.6345, 0.9624, 0.9032], ["O", 0.2349, 0.4832, 0.9126], ["Be", 0.2215, 0.4645, 0.6816], ["Zr", 0.9611, 0.1718, 0.8651], ["Be", 0.4854, 0.1426, 0.7894], ["O", 0.8077, 0.462, 0.8651], ["Be", 0.6079, 0.0397, 0.8732], ["O", 0.9477, 0.2031, 0.7519], ["Zr", 0.3437, 0.3009, 0.8441], ["Be", 0.5376, 0.5528, 0.8939]]}, "structure_after_r2scan": {"lattice_angstrom": [[9.567, 5.524, 0.0], [-9.567, 5.524, 0.0], [0.0, 0.0, 44.787]], "sites_fractional": [["Ga", 0.9962, 0.4963, 0.6281], ["Ga", 0.1649, 0.8279, 0.6272], ["Ga", 0.9999, 0.995, 0.6246], ["Ga", 0.1701, 0.3293, 0.626], ["Ga", 0.3286, 0.6586, 0.6266], ["Ga", 0.3377, 0.1673, 0.6268], ["Ga", 0.502, 0.4972, 0.6267], ["Ga", 0.6677, 0.83, 0.6226], ["Ga", 0.5054, 0.9964, 0.6281], ["Ga", 0.6675, 0.3325, 0.6252], ["Ga", 0.8376, 0.6675, 0.6258], ["Ga", 0.8358, 0.1647, 0.6276], ["N", 0.1635, 0.6617, 0.6125], ["N", 0.3357, 0.9969, 0.6145], ["N", 0.1691, 0.1635, 0.6121], ["N", 0.3355, 0.4964, 0.6121], ["N", 0.4959, 0.8259, 0.6121], ["N", 0.5017, 0.3323, 0.6114], ["N", 0.6687, 0.6624, 0.6112], ["N", 0.8355, 0.0007, 0.6113], ["N", 0.6697, 0.1652, 0.6125], ["N", 0.8342, 0.4994, 0.612], ["N", 0.003, 0.8306, 0.6107], ["N", 0.0028, 0.3323, 0.6135], ["Ga", 0.1657, 0.6659, 0.5689], ["Ga", 0.3337, 0.9994, 0.5696], ["Ga", 0.1674, 0.1666, 0.5685], ["Ga", 0.334, 0.4999, 0.5686], ["Ga", 0.4985, 0.8323, 0.5686], ["Ga", 0.5003, 0.3336, 0.5683], ["Ga", 0.667, 0.6652, 0.5681], ["Ga", 0.8342, 0.0012, 0.5681], ["Ga", 0.6672, 0.1663, 0.5689], ["Ga", 0.8338, 0.5003, 0.5686], ["Ga", 0.0004, 0.8326, 0.568], ["Ga", 0.0002, 0.3335, 0.5692], ["N", 0.0, 0.5, 0.5542], ["N", 0.1667, 0.8333, 0.5542], ["N", 0.0, 0.0, 0.5542], ["N", 0.1667, 0.3333, 0.5542], ["N", 0.3333, 0.6667, 0.5542], ["N", 0.3333, 0.1667, 0.5542], ["N", 0.5, 0.5, 0.5542], ["N", 0.6667, 0.8333, 0.5542], ["N", 0.5, 0.0, 0.5542], ["N", 0.6667, 0.3333, 0.5542], ["N", 0.8333, 0.6667, 0.5542], ["N", 0.8333, 0.1667, 0.5542], ["Ga", 0.0, 0.5, 0.5105], ["Ga", 0.1667, 0.8333, 0.5105], ["Ga", 0.0, 0.0, 0.5105], ["Ga", 0.1667, 0.3333, 0.5105], ["Ga", 0.3333, 0.6667, 0.5105], ["Ga", 0.3333, 0.1667, 0.5105], ["Ga", 0.5, 0.5, 0.5105], ["Ga", 0.6667, 0.8333, 0.5105], ["Ga", 0.5, 0.0, 0.5105], ["Ga", 0.6667, 0.3333, 0.5105], ["Ga", 0.8333, 0.6667, 0.5105], ["Ga", 0.8333, 0.1667, 0.5105], ["N", 0.1667, 0.6667, 0.4962], ["N", 0.3333, 1.0, 0.4962], ["N", 0.1667, 0.1667, 0.4962], ["N", 0.3333, 0.5, 0.4962], ["N", 0.5, 0.8333, 0.4962], ["N", 0.5, 0.3333, 0.4962], ["N", 0.6667, 0.6667, 0.4962], ["N", 0.8333, 1.0, 0.4962], ["N", 0.6667, 0.1667, 0.4962], ["N", 0.8333, 0.5, 0.4962], ["N", 0.0, 0.8333, 0.4962], ["N", 1.0, 0.3333, 0.4962], ["Ga", 0.1667, 0.6667, 0.4525], ["Ga", 0.3333, 1.0, 0.4525], ["Ga", 0.1667, 0.1667, 0.4525], ["Ga", 0.3333, 0.5, 0.4525], ["Ga", 0.5, 0.8333, 0.4525], ["Ga", 0.5, 0.3333, 0.4525], ["Ga", 0.6667, 0.6667, 0.4525], ["Ga", 0.8333, 1.0, 0.4525], ["Ga", 0.6667, 0.1667, 0.4525], ["Ga", 0.8333, 0.5, 0.4525], ["Ga", 0.0, 0.8333, 0.4525], ["Ga", 1.0, 0.3333, 0.4525], ["N", 0.0, 0.5, 0.4382], ["N", 0.1667, 0.8333, 0.4382], ["N", 0.0, 0.0, 0.4382], ["N", 0.1667, 0.3333, 0.4382], ["N", 0.3333, 0.6667, 0.4382], ["N", 0.3333, 0.1667, 0.4382], ["N", 0.5, 0.5, 0.4382], ["N", 0.6667, 0.8333, 0.4382], ["N", 0.5, 0.0, 0.4382], ["N", 0.6667, 0.3333, 0.4382], ["N", 0.8333, 0.6667, 0.4382], ["N", 0.8333, 0.1667, 0.4382], ["Ga", 0.0, 0.5, 0.3945], ["Ga", 0.1667, 0.8333, 0.3945], ["Ga", 0.0, 0.0, 0.3945], ["Ga", 0.1667, 0.3333, 0.3945], ["Ga", 0.3333, 0.6667, 0.3945], ["Ga", 0.3333, 0.1667, 0.3945], ["Ga", 0.5, 0.5, 0.3945], ["Ga", 0.6667, 0.8333, 0.3945], ["Ga", 0.5, 0.0, 0.3945], ["Ga", 0.6667, 0.3333, 0.3945], ["Ga", 0.8333, 0.6667, 0.3945], ["Ga", 0.8333, 0.1667, 0.3945], ["N", 0.1667, 0.6667, 0.3802], ["N", 0.3333, 1.0, 0.3802], ["N", 0.1667, 0.1667, 0.3802], ["N", 0.3333, 0.5, 0.3802], ["N", 0.5, 0.8333, 0.3802], ["N", 0.5, 0.3333, 0.3802], ["N", 0.6667, 0.6667, 0.3802], ["N", 0.8333, 1.0, 0.3802], ["N", 0.6667, 0.1667, 0.3802], ["N", 0.8333, 0.5, 0.3802], ["N", 0.0, 0.8333, 0.3802], ["N", 1.0, 0.3333, 0.3802], ["H", 0.3333, 1.0, 0.3574], ["H", 0.1667, 0.1667, 0.3574], ["H", 0.3333, 0.5, 0.3574], ["H", 0.5, 0.8333, 0.3574], ["H", 0.6667, 0.6667, 0.3574], ["H", 0.6667, 0.1667, 0.3574], ["H", 0.8333, 0.5, 0.3574], ["H", 0.0, 0.8333, 0.3574], ["H", 1.0, 0.3333, 0.3574], ["Ga", 0.9992, 0.4991, 0.9989], ["Ga", 0.1665, 0.8352, 1.0], ["Ga", 0.9986, 0.0043, 0.9996], ["Ga", 0.1662, 0.3399, 0.0031], ["Ga", 0.3341, 0.6679, 0.0008], ["Ga", 0.3234, 0.1702, 0.9968], ["Ga", 0.4914, 0.4999, 0.9998], ["Ga", 0.6674, 0.8376, 0.0026], ["Ga", 0.5007, 0.0042, 0.0021], ["Ga", 0.6608, 0.3328, 0.0003], ["Ga", 0.8345, 0.6683, 0.9973], ["Ga", 0.8339, 0.1691, 0.0004], ["N", 0.1656, 0.6665, 0.0138], ["N", 0.3318, 0.0061, 0.013], ["N", 0.1627, 0.1694, 0.0146], ["N", 0.3342, 0.5052, 0.0167], ["N", 0.4989, 0.8365, 0.0152], ["N", 0.4931, 0.3333, 0.0137], ["N", 0.6659, 0.6657, 0.0125], ["N", 0.8341, 0.0038, 0.0155], ["N", 0.6678, 0.1705, 0.0148], ["N", 0.8313, 0.5008, 0.0126], ["N", 0.9982, 0.8352, 0.0134], ["N", 0.9967, 0.3364, 0.0157], ["Ga", 0.1664, 0.666, 0.0576], ["Ga", 0.3327, 0.0015, 0.0573], ["Ga", 0.1665, 0.1667, 0.0579], ["Ga", 0.334, 0.501, 0.059], ["Ga", 0.4995, 0.8334, 0.0585], ["Ga", 0.4982, 0.3328, 0.0573], ["Ga", 0.6668, 0.6656, 0.0572], ["Ga", 0.8344, 0.0014, 0.0584], ["Ga", 0.6676, 0.1676, 0.0581], ["Ga", 0.8334, 0.5003, 0.057], ["Ga", 0.9993, 0.8334, 0.0573], ["Ga", 0.9993, 0.334, 0.0584], ["N", 0.0, 0.5, 0.0723], ["N", 0.1667, 0.8333, 0.0723], ["N", 0.0, 0.0, 0.0723], ["N", 0.1667, 0.3333, 0.0723], ["N", 0.3333, 0.6667, 0.0723], ["N", 0.3333, 0.1667, 0.0723], ["N", 0.5, 0.5, 0.0723], ["N", 0.6667, 0.8333, 0.0723], ["N", 0.5, 0.0, 0.0723], ["N", 0.6667, 0.3333, 0.0723], ["N", 0.8333, 0.6667, 0.0723], ["N", 0.8333, 0.1667, 0.0723], ["Ga", 0.0, 0.5, 0.116], ["Ga", 0.1667, 0.8333, 0.116], ["Ga", 0.0, 0.0, 0.116], ["Ga", 0.1667, 0.3333, 0.116], ["Ga", 0.3333, 0.6667, 0.116], ["Ga", 0.3333, 0.1667, 0.116], ["Ga", 0.5, 0.5, 0.116], ["Ga", 0.6667, 0.8333, 0.116], ["Ga", 0.5, 0.0, 0.116], ["Ga", 0.6667, 0.3333, 0.116], ["Ga", 0.8333, 0.6667, 0.116], ["Ga", 0.8333, 0.1667, 0.116], ["N", 0.1667, 0.6667, 0.1303], ["N", 0.3333, 1.0, 0.1303], ["N", 0.1667, 0.1667, 0.1303], ["N", 0.3333, 0.5, 0.1303], ["N", 0.5, 0.8333, 0.1303], ["N", 0.5, 0.3333, 0.1303], ["N", 0.6667, 0.6667, 0.1303], ["N", 0.8333, 1.0, 0.1303], ["N", 0.6667, 0.1667, 0.1303], ["N", 0.8333, 0.5, 0.1303], ["N", 0.0, 0.8333, 0.1303], ["N", 1.0, 0.3333, 0.1303], ["Ga", 0.1667, 0.6667, 0.174], ["Ga", 0.3333, 1.0, 0.174], ["Ga", 0.1667, 0.1667, 0.174], ["Ga", 0.3333, 0.5, 0.174], ["Ga", 0.5, 0.8333, 0.174], ["Ga", 0.5, 0.3333, 0.174], ["Ga", 0.6667, 0.6667, 0.174], ["Ga", 0.8333, 1.0, 0.174], ["Ga", 0.6667, 0.1667, 0.174], ["Ga", 0.8333, 0.5, 0.174], ["Ga", 0.0, 0.8333, 0.174], ["Ga", 1.0, 0.3333, 0.174], ["N", 0.0, 0.5, 0.1883], ["N", 0.1667, 0.8333, 0.1883], ["N", 0.0, 0.0, 0.1883], ["N", 0.1667, 0.3333, 0.1883], ["N", 0.3333, 0.6667, 0.1883], ["N", 0.3333, 0.1667, 0.1883], ["N", 0.5, 0.5, 0.1883], ["N", 0.6667, 0.8333, 0.1883], ["N", 0.5, 0.0, 0.1883], ["N", 0.6667, 0.3333, 0.1883], ["N", 0.8333, 0.6667, 0.1883], ["N", 0.8333, 0.1667, 0.1883], ["Ga", 0.0, 0.5, 0.232], ["Ga", 0.1667, 0.8333, 0.232], ["Ga", 0.0, 0.0, 0.232], ["Ga", 0.1667, 0.3333, 0.232], ["Ga", 0.3333, 0.6667, 0.232], ["Ga", 0.3333, 0.1667, 0.232], ["Ga", 0.5, 0.5, 0.232], ["Ga", 0.6667, 0.8333, 0.232], ["Ga", 0.5, 0.0, 0.232], ["Ga", 0.6667, 0.3333, 0.232], ["Ga", 0.8333, 0.6667, 0.232], ["Ga", 0.8333, 0.1667, 0.232], ["N", 0.1667, 0.6667, 0.2462], ["N", 0.3333, 1.0, 0.2462], ["N", 0.1667, 0.1667, 0.2462], ["N", 0.3333, 0.5, 0.2462], ["N", 0.5, 0.8333, 0.2462], ["N", 0.5, 0.3333, 0.2462], ["N", 0.6667, 0.6667, 0.2462], ["N", 0.8333, 1.0, 0.2462], ["N", 0.6667, 0.1667, 0.2462], ["N", 0.8333, 0.5, 0.2462], ["N", 0.0, 0.8333, 0.2462], ["N", 1.0, 0.3333, 0.2462], ["H", 0.3333, 1.0, 0.269], ["H", 0.1667, 0.1667, 0.269], ["H", 0.3333, 0.5, 0.269], ["H", 0.5, 0.8333, 0.269], ["H", 0.6667, 0.6667, 0.269], ["H", 0.6667, 0.1667, 0.269], ["H", 0.8333, 0.5, 0.269], ["H", 0.0, 0.8333, 0.269], ["H", 1.0, 0.3333, 0.269], ["O", 0.4695, 0.1497, 0.9189], ["O", 0.012, 0.8767, 0.7142], ["Be", 0.8076, 0.3787, 0.6824], ["O", 0.6335, 0.7921, 0.8347], ["Be", 0.7796, 0.6753, 0.9252], ["Be", 0.6787, 0.482, 0.8618], ["O", 0.5076, 0.695, 0.8984], ["O", 0.1853, 0.8481, 0.8604], ["O", 0.852, 0.6953, 0.6674], ["O", 0.0143, 0.9701, 0.6641], ["Be", 0.6075, 0.6342, 0.8313], ["Zr", 0.3558, 0.6098, 0.8043], ["O", 0.9278, 0.7304, 0.8988], ["Be", 0.5508, 0.1502, 0.9462], ["Zr", 0.4442, 0.8599, 0.7534], ["O", 0.524, 0.0118, 0.9606], ["Be", 0.9161, 0.0485, 0.75], ["Zr", 0.288, 0.6622, 0.8868], ["O", 0.4463, 0.0469, 0.7632], ["Be", 0.8331, 0.919, 0.9471], ["Zr", 0.7039, 0.8535, 0.8773], ["Zr", 0.9688, 0.2645, 0.7077], ["Zr", 0.6746, 0.6661, 0.6884], ["O", 0.4888, 0.6889, 0.7683], ["O", 0.6109, 0.2986, 0.9601], ["Zr", 0.0676, 0.9849, 0.8035], ["O", 0.907, 0.5918, 0.816], ["O", 0.6881, 0.8279, 0.6632], ["O", 0.9261, 0.9863, 0.8769], ["Be", 0.9673, 0.9034, 0.901], ["Be", 0.5151, 0.2733, 0.6825], ["O", 0.9867, 0.0098, 0.9583], ["O", 0.6401, 0.5361, 0.918], ["Zr", 0.0108, 0.325, 0.9349], ["O", 0.6872, 0.8677, 0.9619], ["O", 0.1639, 0.8162, 0.9596], ["O", 0.5274, 0.2619, 0.7159], ["Be", 0.8113, 0.3285, 0.8743], ["Zr", 0.3098, 0.9955, 0.8947], ["O", 0.6606, 0.2105, 0.8653], ["O", 0.2734, 0.6108, 0.6663], ["Be", 0.2339, 0.3524, 0.8974], ["O", 0.3743, 0.6701, 0.9601], ["Be", 0.111, 0.0218, 0.7316], ["O", 0.1695, 0.8719, 0.8007], ["O", 0.6186, 0.018, 0.7312], ["O", 0.5019, 0.8884, 0.801], ["O", 0.754, 0.1732, 0.7959], ["O", 0.2972, 0.6806, 0.8416], ["O", 0.8049, 0.8321, 0.9183], ["O", 0.938, 0.4406, 0.7812], ["O", 0.4417, 0.5146, 0.8278], ["O", 0.8455, 0.1548, 0.6693], ["O", 0.3644, 0.2098, 0.6675], ["Zr", 0.478, 0.3441, 0.9329], ["Zr", 0.772, 0.3634, 0.8157], ["Be", 0.0009, 0.0144, 0.6957], ["O", 0.8858, 0.0349, 0.713], ["Zr", 0.5196, 0.8505, 0.9368], ["O", 0.1295, 0.9857, 0.9117], ["Zr", 0.687, 0.7241, 0.7605], ["O", 0.314, 0.7802, 0.7201], ["Be", 0.0061, 0.8298, 0.6778], ["O", 0.9589, 0.4743, 0.6694], ["O", 0.8622, 0.1931, 0.96], ["O", 0.6648, 0.3356, 0.6666], ["O", 0.3719, 0.1584, 0.8672], ["O", 0.1894, 0.3244, 0.6682], ["Be", 0.2425, 0.2218, 0.6823], ["O", 0.9562, 0.1092, 0.8174], ["O", 0.8575, 0.6688, 0.9555], ["Zr", 0.6784, 0.967, 0.6919], ["O", 0.69, 0.6391, 0.8009], ["O", 0.3389, 0.8241, 0.914], ["O", 0.9247, 0.3295, 0.8362], ["O", 0.1735, 0.3954, 0.9647], ["Be", 0.1327, 0.1014, 0.9366], ["O", 0.543, 0.9864, 0.6672], ["Zr", 0.9954, 0.2953, 0.7937], ["O", 0.655, 0.6103, 0.8647], ["Zr", 0.0508, 0.6582, 0.7777], ["O", 0.0213, 0.6546, 0.7326], ["O", 0.1083, 0.22, 0.916], ["O", 0.9243, 0.7564, 0.7722], ["Zr", 0.984, 0.6901, 0.8592], ["O", 0.9068, 0.2879, 0.8937], ["O", 0.5785, 0.3637, 0.8403], ["Be", 0.3141, 0.5103, 0.9491], ["O", 0.2552, 0.7117, 0.7811], ["O", 0.1265, 0.7909, 0.6684], ["O", 0.1511, 0.1392, 0.7084], ["O", 0.464, 0.1066, 0.8208], ["O", 0.5183, 0.5114, 0.668], ["O", 0.4387, 0.4709, 0.9594], ["Zr", 0.3425, 0.895, 0.8256], ["O", 0.1803, 0.3141, 0.8623], ["Be", 0.8508, 0.6995, 0.8057], ["Zr", 0.7133, 0.9838, 0.8099], ["Zr", 0.0302, 0.6752, 0.9341], ["O", 0.1399, 0.459, 0.7098], ["O", 0.0853, 0.6159, 0.8932], ["O", 0.7867, 0.9298, 0.7715], ["Zr", 0.1456, 0.6542, 0.6972], ["O", 0.4528, 0.9555, 0.8651], ["O", 0.7418, 0.0392, 0.8541], ["O", 0.4019, 0.3953, 0.894], ["O", 0.9966, 0.5, 0.956], ["Be", 0.9282, 0.7346, 0.7348], ["O", 0.196, 0.4288, 0.7948], ["O", 0.0546, 0.0394, 0.7613], ["Zr", 0.6304, 0.2111, 0.741], ["O", 0.2326, 0.1629, 0.8159], ["O", 0.8123, 0.3094, 0.7132], ["O", 0.288, 0.1819, 0.9559], ["Be", 0.5224, 0.2005, 0.8508], ["O", 0.6232, 0.7785, 0.7178], ["O", 0.9324, 0.8176, 0.8314], ["O", 0.6224, 0.3006, 0.7809], ["O", 0.7588, 0.6438, 0.7281], ["O", 0.6412, 0.9714, 0.903], ["O", 0.2405, 0.4901, 0.9128], ["Be", 0.2279, 0.4698, 0.6817], ["Zr", 0.9682, 0.1808, 0.8642], ["Be", 0.4934, 0.1529, 0.7893], ["O", 0.8165, 0.4736, 0.8662], ["Be", 0.6169, 0.052, 0.8729], ["O", 0.9564, 0.2121, 0.7516], ["Zr", 0.3518, 0.3105, 0.8442], ["Be", 0.5441, 0.5624, 0.894]]}, "definitions": "The barrier for holes is the channel's valence edge less the insulator's, and that for electrons is the insulator's conduction edge less the channel's. By our own rule, the glass's valence edge passes over one filled level for every 20 anions, which in oxides usually puts it 0.2 to 0.7 eV under the highest, and with nitrogen can put it further. Its conduction edge passes over up to as many empty levels that are spread over fewer than ten atoms.", "run_times": ["r²SCAN and HSE06 on the channel's crystal (4 atoms): 11 s on 16 vCPUs (Intel Xeon).", "melt, quench and vibrations of the glass with PET-MAD, 6 runs (115 atoms): 1,049 to 3,280 s each on 4 vCPUs (AMD EPYC, Intel Xeon).", "r²SCAN relaxation of the glass in the DFT code, 6 runs (115 atoms): 118 to 645 s each on 16 vCPUs (AMD EPYC, Intel Xeon).", "levels of the glass in the DFT code, once with HSE06 and twice with dielectric-dependent PBE0, 6 runs (115 atoms): 189 to 731 s each on 16 vCPUs (AMD EPYC, Intel Xeon).", "melt and quench of the insulator on the channel with PET-MAD, 10 runs (297 atoms): 646 to 1,842 s each on 16 vCPUs (AMD EPYC, Intel Xeon).", "r²SCAN relaxation of the stack in the DFT code, 10 runs (387 atoms): 262 to 684 s each on 16 vCPUs (AMD EPYC, Intel Xeon)."]}